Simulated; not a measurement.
{"formula": "Ca2RhRuO6", "space_group": "P2_1/c", "property": "band gap", "method": {"name": "HSE06, without phonons or spin–orbit coupling", "program": "dft", "known_error": "In our one test on a magnet of a 4d or 5d metal HSE06's gap was about 2 eV wider than the measured one, and in 44 magnetic insulators of 3d metals it missed by 0.7 eV on average."}, "notes": ["The least direct gap is taken within one spin.", "HSE06's band edges were sought on its k-mesh, at points where the ground state's bands lie at or near their edges, and where its own levels pointed to a narrower gap. So a place that symmetry doesn't fix is usually taken from those bands, and is only rough.", "Coordinates of k are in the reciprocal axes of the conventional cell.", "The remaining notes are on the crystal's structure and ground state.", "r²SCAN can choose the wrong magnetic order, or give one to a crystal that really has none."], "caution": "Some of these results are doubtful; see the notes after them.", "values": {"band_gap_eV": 1.19, "gap_type": "indirect, but nearly direct", "valence_top_at": "near k = (0, 0.24, 0)", "conduction_bottom_at": "near k = (0.22, 0.21, −0.25)", "least_direct_gap_eV": 1.21, "least_direct_gap_at": "near k = (0.22, 0.21, −0.25)"}, "structure": {"cell": {"a": 5.335, "b": 5.548, "c": 9.29, "beta": 124.59}, "sites": [["Ca", "4e", 0.2317, 0.0624, 0.7487], ["Rh", "2a", 0, 0, 0], ["Ru", "2d", 0.5, 0, 0.5], ["O", "4e", 0.151, 0.1944, 0.4515], ["O", "4e", 0.2571, 0.706, 0.448], ["O", "4e", 0.354, 0.0282, 0.2541]], "relaxed_in": "r²SCAN", "starting_structure": "a guess, made by putting other elements into another crystal's structure, and relaxing or resizing it with learned potentials"}, "ground_state": {"method": "r²SCAN", "program": "dft", "energy_above_hull_meV_per_atom": 0, "band_gap_eV": 0.18, "magnetic_order": "ferromagnetic"}, "notes_on_the_results": {"notes": ["At their nearest, the two edges' k-points lie 0.26 Å⁻¹ apart.", "Both edges belong to the minority spin.", "HSE06 can hold up moments and open a false gap in a compound of a 4d or 5d metal that is really a metal, as many ruthenates and molybdates are.", "The remaining notes are on the crystal's structure and ground state.", "The ground state leaves out spin–orbit coupling, which is strong on Ru, and can change or remove the moments, and with them the order and any gap."]}, "run_times": {"this_property": ["HSE06 single point with band energies (20 atoms, 36 k-points, bands at 13 k-points, spin-polarised): 57 s on 16 vCPUs (AMD EPYC)."]}}